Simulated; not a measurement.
{"title": "The binding of Al–Cl pairs in Ru", "host": {"structure": "hexagonal close-packed", "space_group": "P6_3/mmc (194)", "sites_in_the_supercell": 96, "its_shortest_side_Å": 10.8}, "method": "Plane-wave PAW DFT in VASP 6.6.1, at 0 K and with no zero-point energy, in one periodic supercell of the ideal crystal. The learned potential PET-MAD proposed starts, and r²SCAN relaxed them. PBEsol and RPBE are single points on those structures, scaled to each one's own volume, and might themselves prefer others. All three share r²SCAN's corrections for a denser k-mesh and for elastic images. Relaxations were at a fixed lattice, at 420 eV on a 3×3×2 shifted mesh. The pairs' began shaken, and any symmetry that they nearly ended with was then made exact. The guests' values are from final single points at 500 eV, on a 4×4×4 shifted mesh, with Gaussian smearing of 0.2 eV extrapolated to none. The denser mesh is 6×6×6 shifted, with r²SCAN's density held, so VASP warns of its stress and forces, which aren't used. The ratios of the host's axes are r²SCAN's in our DFT code, another code. The potential relaxed 25 placings of the pair, and r²SCAN 6 of those: the nearest few, and the potential's lowest. So a lower form, or a bound one further apart, can have been missed. Of the forms that the potential's lowest led to, 1 lay over 0.12 eV above r²SCAN's lowest at the relaxations' settings, and went no further. Sites are compared without the correction for images, with a replaced atom going to the bulk. No run with a guest had spin.", "definitions": "A binding energy is the total energy of the two lone guests' cells, less that of the pair's cell and the perfect one, so it's positive where they attract. It's corrected for each cell's elastic energy with its periodic images, by point dipoles in an anisotropic continuum, from r²SCAN's stresses and stiffness in all three methods. Each guest is on the site that r²SCAN found lowest for it alone, of those listed as tried, and may shift in a pair. Only the lowest place of each sort is given, and another, such as a second kind of void, can lie within 0.03 eV. The host lacks only the atoms that the guests replace. No further vacancy, antisite or third guest takes part, and nothing precipitates, though any of those may lie far lower. Spins are collinear, with no spin–orbit coupling. A relaxation volume is that by which the free crystal would swell, and a moment is that in the atom's own sphere. A guest's neighbours are the host's atoms up to 0.35 Å beyond its nearest. A lone guest's offset of under 0.1 Å from its site may only be left from a shaken start.", "lab_check": "Pairs of two substitutional guests narrowly missed one of our marks against measurements. For five first-neighbour pairs of In in Cu and Ag, measured by perturbed angular correlation (tabulated by Baumvol et al., Phys. Rev. B 22, 5115), r²SCAN's mean error is 0.032 eV, or 29% of their mean binding, where the mark was 30%. But its mean error in their differences is 78% of the mean difference, where the mark was 70%. The sign is right in those five, and in five of six others of In in Ag (measured by Sternik and Królas). The sixth, In–Mn, attracts in the lab, while r²SCAN finds next to no binding. No other host, and no non-metal guest, was checked.", "known_errors": "The cell's size is probably the largest error. Going from 108 to 256 atoms moved r²SCAN's binding energy of the closest pair by 0.004 eV (2%) for Al–Al in Cu and 0.005 (10%) for Cu–Cu in Al, but by 0.08 (48%) for Ti–O in Al, whose greatest fell by 0.06 (60%). So one of under about 0.1 eV may be the cell's, even where the methods agree. Relaxing at the coarser settings can leave 0.02 eV, which is 20% of a weak binding of 0.1 eV. In five cases, denser meshes moved r²SCAN's by up to 0.024 eV (at most 14% of a case's largest), and the other two methods', with the shared correction, by up to 0.04 (at most 42%). In two, a higher cutoff with harder datasets moved them by up to 0.008 eV (5%). Those tests moved a lone guest's relaxation volume by up to 1.3 Å³ (20%). A harder search with the same potential, from another seed, found no lower pair in 6 of 6 cases. All these tests were in Al or Cu, but for one of the self-consistent mesh in Mo. Halving the smearing moves a binding energy by 0.005 eV on average (5% of a weak one), and by up to 0.025. No second code has repeated these values.", "host's_volume_per_atom_Å³": {"r²SCAN": 13.56, "PBEsol": 13.33, "RPBE": 13.97}, "lone_guests_in_r²SCAN": {"Al": {"site": "in place of Ru", "neighbours_Å": "6 Ru at 2.67, 6 Ru at 2.73", "off_its_site_Å": 0.0, "Bader_charge": 2.0, "relaxation_volume_Å³": 0.6, "principal_elastic_dipoles_eV": [0.2, 0.2, 3.9]}, "Cl": {"site": "off-centre in a vacancy of Ru", "other_sites_tried_eV_above_it": {"between the sites": 3.17}, "neighbours_Å": "3 Ru at 2.30", "off_its_site_Å": 0.55, "Bader_charge": -0.47, "relaxation_volume_Å³": 4.3, "principal_elastic_dipoles_eV": [8.0, 8.0, 11.4]}}, "pairs": [{"distance_Å": 2.88, "binding_energy_eV": {"r²SCAN": 0.128, "PBEsol": 0.165, "RPBE": 0.141}, "of_which_the_corrections_eV": {"for_images": 0.002, "to_the_densest_mesh": -0.03}, "r²SCAN": {"their_sites'_distance_Å": 2.71, "shared_neighbours": 1, "change_in_relaxation_volume_Å³": 0.2, "host's_largest_move_Å": 0.09, "Al": {"neighbours_Å": "1 Ru at 2.61, 1 Ru at 2.63, 1 Ru at 2.65, 3 Ru at 2.68, 1 Ru at 2.70, 1 Ru at 2.71, 1 Ru at 2.72, 1 Ru at 2.77, 1 Ru at 2.82", "off_its_site_Å": 0.08, "Bader_charge": 1.93}, "Cl": {"neighbours_Å": "2 Ru at 2.30, 1 Ru at 2.34", "off_its_site_Å": 0.54, "Bader_charge": -0.5}}}, {"distance_Å": 3.08, "binding_energy_eV": {"r²SCAN": 0.226, "PBEsol": 0.273, "RPBE": 0.226}, "of_which_the_corrections_eV": {"for_images": 0.003, "to_the_densest_mesh": -0.033}, "r²SCAN": {"their_sites'_distance_Å": 2.65, "shared_neighbours": 0, "change_in_relaxation_volume_Å³": 0.0, "host's_largest_move_Å": 0.09, "Al": {"neighbours_Å": "3 Ru at 2.67, 2 Ru at 2.69, 2 Ru at 2.72, 2 Ru at 2.73, 2 Ru at 2.74", "off_its_site_Å": 0.01, "Bader_charge": 1.9}, "Cl": {"neighbours_Å": "3 Ru at 2.32", "off_its_site_Å": 0.52, "Bader_charge": -0.48}}}, {"distance_Å": 3.15, "binding_energy_eV": {"r²SCAN": 0.192, "PBEsol": 0.248, "RPBE": 0.184}, "of_which_the_corrections_eV": {"for_images": 0.001, "to_the_densest_mesh": -0.046}, "r²SCAN": {"their_sites'_distance_Å": 2.65, "shared_neighbours": 0, "change_in_relaxation_volume_Å³": -0.4, "host's_largest_move_Å": 0.08, "Al": {"neighbours_Å": "4 Ru at 2.67, 1 Ru at 2.68, 2 Ru at 2.71, 2 Ru at 2.72, 2 Ru at 2.74", "off_its_site_Å": 0.01, "Bader_charge": 1.9}, "Cl": {"neighbours_Å": "2 Ru at 2.35, 2 Ru at 2.44", "off_its_site_Å": 0.52, "Bader_charge": -0.5}}}, {"distance_Å": 3.57, "binding_energy_eV": {"r²SCAN": -0.058, "PBEsol": -0.051, "RPBE": -0.055}, "of_which_the_corrections_eV": {"for_images": 0.001, "to_the_densest_mesh": -0.023}, "r²SCAN": {"their_sites'_distance_Å": 3.79, "shared_neighbours": 2, "change_in_relaxation_volume_Å³": -0.1, "host's_largest_move_Å": 0.09, "Al": {"neighbours_Å": "1 Ru at 2.65, 1 Ru at 2.66, 2 Ru at 2.67, 2 Ru at 2.69, 2 Ru at 2.71, 4 Ru at 2.73", "off_its_site_Å": 0.02, "Bader_charge": 1.99}, "Cl": {"neighbours_Å": "1 Ru at 2.28, 2 Ru at 2.31", "off_its_site_Å": 0.55, "Bader_charge": -0.47}}}, {"distance_Å": 3.68, "binding_energy_eV": {"r²SCAN": -0.08, "PBEsol": -0.08, "RPBE": -0.074}, "of_which_the_corrections_eV": {"for_images": 0.005, "to_the_densest_mesh": -0.016}, "r²SCAN": {"their_sites'_distance_Å": 4.27, "shared_neighbours": 3, "change_in_relaxation_volume_Å³": 0.2, "host's_largest_move_Å": 0.08, "Al": {"neighbours_Å": "6 Ru at 2.67, 6 Ru at 2.74", "off_its_site_Å": 0.01, "Bader_charge": 1.99}, "Cl": {"neighbours_Å": "3 Ru at 2.27", "off_its_site_Å": 0.58, "Bader_charge": -0.46}}}], "greatest_binding_energy_of_these_eV": {"r²SCAN": 0.226, "PBEsol": 0.273, "RPBE": 0.226}, "the_methods'_agreement": {"the_closest_form": "attracts in r²SCAN, PBEsol and RPBE", "each_method's_lowest_form": "attracts in r²SCAN, PBEsol and RPBE", "methods_that_prefer_another_form_than_r²SCAN's_by_over_0.02_eV": "none"}, "pairing_constant": {"about": "The number of pairs over the product of the lone guests' numbers, all three counted per host atom, in a dilute solution at equilibrium. It's summed over the listed forms that bind, each by its number of orientations, and has no vibrational or magnetic entropy, so it's good only to an order of magnitude at best. It's less sure where a lone guest rattles on its site, as F does in Cu, whose 24 orientations could as well count as one. The guests may not move fast enough to reach it.", "log10_at_100_°C": {"r²SCAN": 3.7, "PBEsol": 4.3, "RPBE": 3.7}, "log10_at_400_°C": {"r²SCAN": 2.5, "PBEsol": 2.8, "RPBE": 2.5}}, "atoms_near_r²SCAN's_lowest_pair_Å": "Al 0.00 0.00 0.00; Cl 1.35 -0.78 2.66; Ru 1.36 -2.42 4.30; Ru 2.77 0.03 4.30; Ru -0.06 0.03 4.32; Ru 0.01 1.56 -2.16; Ru -1.35 -0.79 -2.16; Ru 1.36 -0.79 -2.16; Ru -0.03 1.61 2.15; Ru -1.41 -0.79 2.15; Ru 1.38 2.34 0.01; Ru -1.34 -2.36 0.01; Ru -1.37 2.36 -0.01; Ru -2.73 0.01 -0.01; Ru 1.38 -2.37 -0.04; Ru 2.74 -0.01 -0.04; Ru 2.75 1.62 2.12; Ru -0.03 -3.19 2.12; Ru 2.75 -3.19 2.12; Ru 4.14 -0.79 2.12", "doubts": ["Some of these results are doubtful; see the notes after them."], "notes_on_the_results": {"doubts": ["Alone, Cl is in effect an interstitial bound to a vacancy, so part of a binding may be to the vacancy.", "r²SCAN's binding energy is still -0.08 eV in the farthest form, so further shells, and the guests' periodic images, may matter too."]}, "run_times": ["a reference's energy against its size, by r²SCAN in VASP (2 atoms): 155 s on 32 vCPUs (AMD EPYC).", "a reference's energy against its size, by PBEsol in VASP (2 atoms): 89 s on 32 vCPUs (AMD EPYC).", "a reference's energy against its size, by RPBE in VASP (2 atoms): 108 s on 32 vCPUs (AMD EPYC).", "a relaxation by r²SCAN at the quick settings, in VASP, 13 runs (96 to 97 atoms): 1,445 to 7,578 s each on 32 vCPUs (AMD EPYC, Intel Xeon).", "the strained host, for its stiffness, by r²SCAN in VASP, 6 runs (2 atoms): 556 to 1,048 s each on 32 vCPUs (AMD EPYC).", "tests of the perfect cell for a distortion and a moment, by r²SCAN in VASP (96 atoms): 9,716 s on 32 vCPUs (AMD EPYC).", "a single point by r²SCAN at the final settings, and on a denser mesh with its density held, in VASP, 10 runs (96 to 97 atoms): 3,506 to 19,099 s each on 32 vCPUs (AMD EPYC, Intel Xeon).", "a search with the learned potential PET-MAD, 6 runs: 31 to 116 s each on 8 vCPUs (AMD EPYC, Intel Xeon).", "a single point by PBEsol at the final settings, in VASP, 8 runs (96 atoms): 813 to 4,536 s each on 32 vCPUs (AMD EPYC, Intel Xeon).", "a single point by RPBE at the final settings, in VASP, 8 runs (96 atoms): 623 to 3,377 s each on 32 vCPUs (AMD EPYC, Intel Xeon)."]}